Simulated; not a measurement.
{"formula": "La6SnGe2Te3", "space_group": "C2/m", "property": "Bader charges", "method": {"name": "r²SCAN+rVV10, with Bader's analysis of the density", "program": "our DFT code", "known_error": "In our tests on over 100 crystals, our DFT code's and VASP's mean charges of an element differed by 0.01 e in the median, and by about 0.3 e at most, in perchlorates, where our DFT code's match a calculation with all the electrons."}, "notes": ["A Bader charge is not an oxidation state: in a salt it's usually smaller, and in an alloy it also counts how the atoms share the space.", "Our own script averages the atoms' charges, and gives any maximum of the density on a bond between two like atoms of a non-metal or metalloid to those atoms.", "Electrons between the atoms, as in an electride, count as an atom's unless the density has a maximum there.", "The values leave out spin–orbit coupling."], "structure": {"cell": {"a": 19.903, "b": 4.524, "c": 9.165, "beta": 103.94}, "sites": [["La", "4i", 0.1658, 0, 0.1021], ["La", "4i", 0.1728, 0, 0.569], ["La", "4i", 0.4927, 0, 0.7518], ["Sn", "2a", 0, 0, 0], ["Ge", "4i", 0.3322, 0, 0.6648], ["Te", "2c", 0, 0, 0.5], ["Te", "4i", 0.335, 0, 0.1675]], "relaxed_in": "r²SCAN+rVV10", "starting_structure": "a calculated one from the Alexandria database"}, "values": {"mean_charges_e": {"La": 1.56, "Sn": -1.71, "Ge": -1.87, "Te": -1.31}, "mean_basin_volumes_Å3": {"La": 24.6, "Sn": 43.5, "Ge": 38.6, "Te": 44.0}}, "ground_state": {"method": "r²SCAN+rVV10", "program": "our DFT code", "energy_above_hull_meV_per_atom": 21, "magnetic_order": "none"}, "run_times": {"this_property": ["Our DFT code, r²SCAN+rVV10 single point with Bader charges (12 atoms, 240 k-points): 34 s on 16 vCPUs (AMD EPYC)."]}}